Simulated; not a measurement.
{"formula": "VCrMnGa", "space_group": "F-43m", "property": "orbital make-up of the electronic states", "method": {"name": "r²SCAN, with Löwdin's projections of the states", "program": "our DFT code", "known_error": "In our tests on 61 crystals, our DFT code and VASP agreed within 0.05 eV on a centre and 1 point on a share nine times in ten, but another choice of orbitals often changes a share by 10 to 60% of itself, and typically moves a centre by 0.1 eV, or by 0.3 for an early metal's d and 0.7 for a metal's p."}, "notes": ["Our DFT code projects the states on free atoms' orbitals, made orthogonal by Löwdin's method, and our own script averages over energy, so counts and shares are approximate.", "A shell's centre is the mean energy of the middle 80% of its filled states, over all its element's atoms, and its marks are the means around their 10% and 90% points. Its count includes its share of the bonds, so a formally empty shell has one too.", "Energies are from the Fermi level, and states are counted down to −12 eV, or −17 for V 3d, Cr 3d, Ga 4s and Ga 4p. A shell may have gaps between its marks, so its centre is a mean and needn't be a level. Weight in a distant band can pull a mark far out, and the centre too.", "Densities of states are of both spins, and are converged to about 5%, except beside narrow peaks and in dips. Those at the Fermi level are averaged over about 0.1 eV, so beside a steep edge they take in its tail.", "The rest of the states lies in shells that aren't named, such as most elements' outer s, or in no orbital, as between the atoms. Most metals' empty p shells aren't projected on, so their neighbours' counts and shares take in part of that weight.", "The remaining notes are on the crystal's structure and ground state.", "r²SCAN puts the magnetic metals Cr, Fe and Co too low in energy beside many of their compounds, so one that has been made can seem unstable, most of all where that element is among its competing phases.", "r²SCAN can give a metal moments that are too large, or that the real one lacks, and can choose the wrong order."], "structure": {"cell": {"a": 5.926}, "sites": [["V", "4a", 0, 0, 0], ["Cr", "4c", 0.25, 0.25, 0.25], ["Mn", "4d", 0.75, 0.75, 0.75], ["Ga", "4b", 0.5, 0.5, 0.5]], "relaxed_in": "r²SCAN", "starting_structure": "a calculated one from the Open Quantum Materials Database"}, "values": {"filled_shells": {"V 3d": {"electrons_per_atom": 3.9, "centre_eV": -2.22, "lower_mark_eV": -4.1, "upper_mark_eV": -1.2}, "Cr 3d": {"electrons_per_atom": 5.2, "centre_eV": -2.22, "lower_mark_eV": -4.3, "upper_mark_eV": -1.1}, "Mn 3d": {"electrons_per_atom": 5.8, "centre_eV": -2.66, "lower_mark_eV": -4.2, "upper_mark_eV": -1.1}, "Ga 4s": {"electrons_per_atom": 1.2, "centre_eV": -7.82, "lower_mark_eV": -9.2, "upper_mark_eV": -3.7}, "Ga 4p": {"electrons_per_atom": 2.7, "centre_eV": -3.65, "lower_mark_eV": -5.7, "upper_mark_eV": -1.5}}, "states_at_the_fermi_level_per_eV_per_atom": 0.15, "mean_states_per_eV_per_atom_in_ranges_from_the_fermi_level": {"−1.5 to 0 eV": 0.52, "−0.3 to 0 eV": 0.16, "0 to 0.3 eV": 0.45, "0 to 1.5 eV": 0.9}, "shares_at_the_fermi_level_percent": {"Mn 3d": 35, "Cr 3d": 34, "V 3d": 21, "Ga 4p": 4, "Ga 4s": 1, "the rest": 5}, "states_at_the_fermi_level_per_eV_per_atom_of_its_element": {"V 3d": 0.12, "Cr 3d": 0.2, "Mn 3d": 0.21, "Ga 4s": 0.007, "Ga 4p": 0.021}}, "ground_state": {"method": "r²SCAN", "program": "our DFT code", "energy_above_hull_meV_per_atom": 10, "magnetic_order": "ferrimagnetic"}, "notes_on_the_results": {"notes": ["Within 1.5 eV of the Fermi level the density of states, per eV and atom and averaged over about 0.1 eV, is highest (1.43) at the lower end of that range. Within 1.5 eV of the Fermi level it is lowest (0.13) at −0.05 eV."]}, "run_times": {"this_property": ["Our DFT code, r²SCAN single point with density of states (4 atoms, 10×10×10 k-mesh, 19×19×19 k-mesh for the density of states, spin-polarised): 53 s on 4 vCPUs (AMD EPYC)."]}}